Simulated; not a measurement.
{"formula": "Cs5PaS5", "space_group": "C2", "property": "electric field gradients and quadrupole couplings", "method": {"name": "r²SCAN+rVV10", "program": "dft", "known_error": "In our tests on 74 crystals, 83 quadrupole couplings of various elements lay typically 10% from the measured ones, and within 25% four times in five, though small ones can be far off."}, "notes": ["The gradients are for atoms at rest. Vzz is the tensor's principal value of largest size. A coupling is the size of eQVzz/h, for the isotope's tabulated quadrupole moment Q (Stone, IAEA, INDC(NDS)-0833, 2021). A site's number counts its element's sites in the structure's order. The gradients are calculated with harder PAW data than usual, which can change the gradients at elements other than Pa by about a tenth.", "Spin–orbit coupling is left out, which can move the gradients at and beside Pa. In our tests it moved some heavy elements' by next to nothing, and Bi's in Bi₂Se₃ by over half.", "The remaining notes are on the crystal's structure and ground state.", "Few compounds of Pa have been made, so a missing competing phase is likelier than usual.", "The gap in r²SCAN+rVV10 is typically 20 to 30% too narrow, by our tests.", "With spin–orbit coupling a gap in r²SCAN+rVV10 is usually too narrow, so it needn't be nearer the real one than the gap without."], "caution": "Some of these results are doubtful; see the notes after them.", "values": {"sites": {"Cs1": {"Vzz_1e21_V_per_m2": -18.5, "asymmetry": 0.89, "isotope": "133Cs", "quadrupole_coupling_size_MHz": 1.53, "highest_NQR_line_MHz": 0.3}, "Cs2": {"Vzz_1e21_V_per_m2": 12.8, "asymmetry": 0.5, "isotope": "133Cs", "quadrupole_coupling_size_MHz": 1.06, "highest_NQR_line_MHz": 0.221}, "Cs3": {"Vzz_1e21_V_per_m2": 9.83, "asymmetry": 0.28, "isotope": "133Cs", "quadrupole_coupling_size_MHz": 0.815, "highest_NQR_line_MHz": 0.173}, "Pa": {"Vzz_1e21_V_per_m2": 56.9, "asymmetry": 0.08, "Vzz_axis": "along b (towards a neighbouring S)"}, "S1": {"Vzz_1e21_V_per_m2": -0.78, "asymmetry": 0.22, "isotope": "33S", "quadrupole_coupling_size_MHz": 1.31, "highest_NQR_line_MHz": 0.663}, "S2": {"Vzz_1e21_V_per_m2": 1.7, "asymmetry": 0.32, "isotope": "33S", "quadrupole_coupling_size_MHz": 2.85, "highest_NQR_line_MHz": 1.45}, "S3": {"Vzz_1e21_V_per_m2": 1.4, "asymmetry": 0.8, "isotope": "33S", "quadrupole_coupling_size_MHz": 2.34, "highest_NQR_line_MHz": 1.29}}}, "structure": {"cell": {"a": 15.334, "b": 6.575, "c": 8.933, "beta": 110.38}, "sites": [["Cs", "2a", 0, 0, 0], ["Cs", "4c", 0.168, 0.6192, 0.3171], ["Cs", "4c", 0.2014, 0.6504, 0.8081], ["Pa", "2b", 0, 0.183, 0.5], ["S", "2b", 0, 0.5745, 0.5], ["S", "4c", 0.129, 0.1212, 0.3757], ["S", "4c", 0.1292, 0.1536, 0.7861]], "relaxed_in": "r²SCAN+rVV10", "starting_structure": "a guess, made by putting other elements into another crystal's structure, and relaxing or resizing it with learned potentials"}, "ground_state": {"method": "r²SCAN+rVV10", "program": "dft", "energy_above_hull_meV_per_atom": 5, "magnetic_order": "none"}, "notes_on_the_results": {"notes": ["Where the asymmetry is near 1, Vzz's sign and axis say little.", "The remaining notes are on the crystal's structure and ground state.", "The crystal's relaxation moved far from the starting structure."]}, "run_times": {"this_property": ["r²SCAN+rVV10 single point with electric field gradients (11 atoms, 96 k-points, 800 eV cutoff): 2.5 min on 16 vCPUs (Intel Xeon)."]}}